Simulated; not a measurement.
{"formula": "C6H6N2O4", "space_group": "Pc", "property": "band gap", "method": {"name": "HSE06, without phonons or spin–orbit coupling, but for the values that name the coupling", "program": "dft", "known_error": "In our tests on crystals of molecules or rare-gas atoms, HSE06's gap was 2 to 4.6 eV narrower than our G₀W₀'s and 3.8 narrower than one measured band gap, though 0.3 above one edge of absorption."}, "notes": ["HSE06's band edges were sought on its k-mesh, at points where the ground state's bands lie at or near their edges, and where its own levels pointed to a narrower gap. So a place that symmetry doesn't fix is usually taken from those bands, and is only rough.", "Coordinates of k are in the reciprocal axes of the conventional cell."], "values": {"band_gap_eV": 4.74, "gap_type": "indirect", "valence_top_at": "zone-boundary point k = (0, 0.5, 0)", "conduction_bottom_at": "near k = (0.35, 0, −0.24)", "least_direct_gap_eV": 4.82, "least_direct_gap_at": "zone-boundary point k = (0.5, 0.5, 0)", "band_gap_with_spin_orbit_eV": 4.74}, "structure": {"cell": {"a": 5.037, "b": 4.461, "c": 14.719, "beta": 106.22}, "sites": [["C", "2a", 0, 0.0104, 0], ["C", "2a", 0.1153, 0.0529, 0.8521], ["C", "2a", 0.2639, 0.1248, 0.0685], ["C", "2a", 0.6927, 0.4801, 0.7884], ["C", "2a", 0.742, 0.3508, 0.8747], ["C", "2a", 0.8556, 0.3917, 0.7279], ["H", "2a", 0.0219, 0.2316, 0.496], ["H", "2a", 0.1778, 0.1196, 0.7215], ["H", "2a", 0.5565, 0.4166, 0.0892], ["H", "2a", 0.5331, 0.3529, 0.2654], ["H", "2a", 0.6218, 0.4076, 0.9229], ["H", "2a", 0.8271, 0.0567, 0.0289], ["O", "2a", 0.3028, 0.1273, 0.381], ["O", "2a", 0.361, 0.0032, 0.1451], ["O", "2a", 0.3744, 0.3565, 0.039], ["O", "2a", 0.8322, 0.4864, 0.646], ["N", "2a", 0.0577, 0.1838, 0.7646], ["N", "2a", 0.9434, 0.1412, 0.9063]], "relaxed_in": "r²SCAN+rVV10", "starting_structure": "a measured one from the Crystallography Open Database"}, "ground_state": {"method": "r²SCAN+rVV10", "program": "dft", "energy_above_hull_meV_per_atom": 148, "band_gap_eV": 3.85, "magnetic_order": "none"}, "notes_on_the_results": {"notes": ["Spin–orbit coupling doesn't change the gap in r²SCAN on this structure, and so is taken not to change HSE06's.", "The remaining notes are on the crystal's structure and ground state.", "Its volume ends 6% smaller than in the measured structure from which it began. The calculation leaves out thermal and zero-point expansion."]}, "run_times": {"this_property": ["HSE06 single point with band energies (36 atoms, 18 k-points, bands at 8 k-points): 23 s on 16 vCPUs (AMD EPYC).", "r²SCAN single point (36 atoms, 32 k-points): 14 s on 4 vCPUs (AMD EPYC).", "r²SCAN single point (36 atoms, 120 k-points): 9 s on 16 vCPUs (AMD EPYC).", "r²SCAN single point with band energies, 2 runs (36 atoms, 32 k-points): 10 s (bands at 35 k-points) and 19 s (bands at 78 k-points) on 16 vCPUs (AMD EPYC).", "r²SCAN+SOC single point with band energies (36 atoms, 32 k-points, with a search for the band edges over many further k-points): 65 s on 16 vCPUs (AMD EPYC).", "Together these used 35 vCPU-minutes.", "Of these, the runs added for a study of the band edges with spin–orbit coupling (methods run: r²SCAN, r²SCAN+SOC) used 28 vCPU-minutes.", "A calculation may also rest on runs that weren't added for it."]}}